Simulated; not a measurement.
{"fragment": "SiH3CH3", "formula": "SiCH6", "face": "NiSi(010)", "about": "Part of a network of reactions for the thermal atomic layer deposition of NiSi on itself. The slab was cut from the crystal at rev-vdW-DF2's lattice (a = 5.156, b = 3.364, c = 5.600 Å), and is 6.7 Å thick, with its lowest 40% of atoms held and Ni and Si outermost. In rev-vdW-DF2 its surface energy is 16% above that of the lowest face that was tried, (111), at chemical potentials midway between those of the film's equilibria with its two neighbouring solids. In rev-vdW-DF2's tests of this slab with Cl, CO and an adatom, a finer k-mesh than the energies' moved an energy of adsorption by up to 0.01 eV (0.9%), a wider cell (where the site was the same) by 0.05 eV (3.9%), and more held layers by 0.03 eV (2.3%), where the percentages are of those energies' mean size. Large adsorbates in the wide cell also shift the top atoms sideways, by up to 0.5 Å, which those tests don't cover. ", "method": "Plane-wave PAW DFT. rev-vdW-DF2 made the structures and vibrations, from starts that learned potentials proposed, and r²SCAN+rVV10, optB88-vdW and RPBE are single points on those structures. optB88-vdW is close kin to rev-vdW-DF2, so their agreement shows little, and RPBE has no dispersion, so it binds large fragments too weakly. A star marks what is adsorbed. Each fragment is alone in its cell on a clean face, where a film that grows is crowded and rough. Energies are electronic, with no zero-point energy unless they say so. The slab is Ni40Si40, with its lowest 32 atoms held, in a cell of 1.16 nm² by 25 Å, with a dipole correction. Its k-mesh is 2×2 shifted for structures and 3×3 shifted for energies, which are extrapolated from a Gaussian smearing of 0.2 eV. Each energy had a search for lower electronic states. rev-vdW-DF2's also tested for a magnet, and the other methods have spin only where it found one. Free molecules and solids were relaxed in rev-vdW-DF2 too, in cells and meshes of their own, and each method has one cutoff for them and the slab. Atoms count as bonded within 1.22 times the sum of their covalent radii plus 0.1 Å, and hollows of different stacking aren't told apart. Wavenumbers are with the slab held still, so by the reduced mass the stretch of a bond to one of its atoms is too low, by up to about half where that atom is much the lighter.", "search": "The learned potential PET-MAD relaxed 40 starts, which were made by bringing the free molecule down onto the face, and as that could put its centre on the slab, 24 more that were docked. It then tried 16 changes to the lowest. Another learned potential relaxed 96 more starts. DFT relaxed 5 of the proposed structures.", "known_errors": ["Against 9 binding energies of H, O and small molecules on Ru, Rh and Ir, derived from measurements, the mean absolute error was 0.33 eV (29% of the mean size) in rev-vdW-DF2, 0.49 (43%) in r²SCAN+rVV10, 0.33 (29%) in optB88-vdW and 0.29 (25%) in RPBE. In rev-vdW-DF2, all of them were too strong. RPBE's error is mostly that of NH₃ and two alkanes, which it binds too weakly or not at all. In rev-vdW-DF2, 7 differences between them of over 0.2 eV (0.61 on average) were 25% off, and 100% had the right sign. So rev-vdW-DF2 missed our pass mark (0.2 eV and 25%, with differences under 50% off and 85% right in sign). Trends between faces are barely tested. No measured case had a halogen, a precursor or a large ligand, or was on Mo or a compound.", "A random 75 early fragments were searched again, about three times as hard and from another seed. In rev-vdW-DF2 that found a state over 0.1 eV lower (3% of a mean formation energy) in 6 of them, by at most 0.8 eV. The larger ones among them had had about 50 to 65 starts on PET-MAD, where later ones have 112."], "adsorption_energy_eV": {"reaction": "SiH3CH3(g) → SiH3CH3*", "rev-vdW-DF2": -0.89, "r²SCAN+rVV10": -1.07, "optB88-vdW": -0.79, "RPBE": -0.18, "range": "0.89 eV, 122% of their mean size (0.28 eV without RPBE)", "signs": "agree"}, "formation_energy_eV": {"reaction": "CH4(g) + SiH4(g) → SiH3CH3* + H2(g)", "rev-vdW-DF2": -0.64, "r²SCAN+rVV10": -0.81, "optB88-vdW": -0.54, "RPBE": 0.14, "range": "0.95 eV, 178% of their mean size (0.27 eV without RPBE)", "signs": "differ, but only by RPBE's"}, "desorption": {"about": "Whole, by detailed balance with an ideal gas, assuming that every collision sticks with no barrier, on 15 sites a nm². It may react sooner. The adsorbate's atoms vibrate harmonically on a rigid slab, with imaginary modes and those under 50 cm⁻¹ raised to that, which understates the entropy of what is loosely bound.", "°C": [200, 300, 400], "rev-vdW-DF2_zero_point_change_on_adsorbing_eV": 0.0, "free_energy_of_adsorption_at_10_Pa_eV": {"rev-vdW-DF2": [0.32, 0.57, 0.81], "r²SCAN+rVV10": [0.14, 0.38, 0.63], "optB88-vdW": [0.42, 0.67, 0.91]}, "log10_rate_constant_per_s": {"rev-vdW-DF2": [7.5, 9.0, 10.1], "r²SCAN+rVV10": [5.5, 7.4, 8.7], "optB88-vdW": [8.5, 9.9, 10.8], "range": [3.0, 2.5, 2.1]}, "unbound_at_this_structure_or_too_weakly_bound_for_a_rate_in": ["RPBE"]}, "in_rev-vdW-DF2": {"bonded": "Si to 2 Ni; H to 1 Ni (×2)", "bonds_to_the_slab_Å": {"Si5–Ni(s)": [2.32, 2.42], "H7–Ni(s)": [1.6], "H8–Ni(s)": [1.6]}, "own_bonds_Å": {"C1–H2": 1.1, "C1–H3": 1.1, "C1–H4": 1.1, "C1–Si5": 1.88, "Si5–H6": 1.49, "Si5–H7": 1.68, "Si5–H8": 1.71}, "bader_charge_e": -0.02, "bader_charges_e": {"C1": -0.71, "H2": 0.02, "H3": 0.01, "H4": 0.02, "Si5": 2.25, "H6": -0.66, "H7": -0.49, "H8": -0.46}, "work_function_eV": {"clean": 5.01, "with_it": 4.68}, "d_band_centre_of_the_bonded_atoms_when_clean_eV": -1.77, "largest_move_of_a_slab_atom_Å": 0.27, "wavenumbers_cm-1": "68 86 128 172 196 246 394 529 661 697 733 765 865 1064 1200 1234 1396 1398 1510 1535 2135 2937 3012 3020", "poses_and_their_eV_above_it_on_the_structures_mesh": [["Si to 2 Ni; H to 1 Ni (×2)", 0.0], ["Si to 1 Ni; H to 1 Si; H to 1 Ni", 0.31], ["Si to 1 Ni; H to 1 Ni; H to 1 Si", 0.34]], "structure_Å": "C1 0.00 0.00 3.19; H2 0.22 0.98 3.65; H3 -0.92 0.10 2.59; H4 -0.18 -0.73 3.99; Si5 1.45 -0.57 2.14; H6 2.56 -1.00 3.04; H7 0.88 -2.09 1.71; H8 2.22 0.89 1.65; Ni(s) 1.32 -1.97 0.17; Ni(s) 1.86 0.53 0.13"}, "run_times": ["a search for a fragment's poses with the learned potential PET-MAD (88 atoms): 461 s on 16 vCPUs (AMD EPYC).", "relaxations with a learned potential, and not DFT (88 atoms): 15 s on one shared H100.", "rev-vdW-DF2 relaxation of a slab, 6 runs (80 to 88 atoms): 40 to 194 s each on 16 vCPUs (AMD EPYC, Intel Xeon).", "rev-vdW-DF2 single point on a slab, with a search for lower electronic states, 3 runs (80 to 88 atoms): 38 to 545 s each on 16 vCPUs (AMD EPYC, Intel Xeon).", "r²SCAN+rVV10 single point on a slab, with a search for lower electronic states, 2 runs (80 to 88 atoms): 168 to 477 s each on 16 vCPUs (AMD EPYC, Intel Xeon).", "optB88-vdW single point on a slab, with a search for lower electronic states, 2 runs (80 to 88 atoms): 35 to 107 s each on 16 vCPUs (AMD EPYC, Intel Xeon).", "RPBE single point on a slab, with a search for lower electronic states, 2 runs (80 to 88 atoms): 28 to 45 s each on 16 vCPUs (AMD EPYC).", "rev-vdW-DF2 force constants of an adsorbate by finite differences in the DFT code, 2 runs (88 atoms): 447 to 471 s each on 16 vCPUs (AMD EPYC)."]}